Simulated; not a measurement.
{"formula": "Y2FeIn", "space_group": "P4/mmm", "property": "Bader charges", "method": {"name": "r²SCAN, with Bader's analysis of the density", "program": "our DFT code", "known_error": "In our tests on over 100 crystals, our DFT code's and VASP's mean charges of an element differed by 0.01 e in the median, and by about 0.3 e at most, in perchlorates, where our DFT code's match a calculation with all the electrons."}, "notes": ["A Bader charge is not an oxidation state: in a salt it's usually smaller, and in an alloy it also counts how the atoms share the space.", "Our own script averages the atoms' charges, and gives any maximum of the density on a bond between two like atoms of a non-metal or metalloid to those atoms.", "Electrons between the atoms, as in an electride, count as an atom's unless the density has a maximum there.", "The remaining notes are on the crystal's structure and ground state.", "r²SCAN puts the magnetic metals Cr, Fe and Co too low in energy beside many of their compounds, so one that has been made can seem unstable, most of all where that element is among its competing phases.", "r²SCAN can give a metal moments that are too large, or that the real one lacks, and can choose the wrong order."], "values": {"mean_charges_e": {"Y": 1.41, "Fe": -1.48, "In": -1.34}, "mean_basin_volumes_Å3": {"Y": 17.7, "Fe": 26.9, "In": 33.8}}, "structure": {"cell": {"a": 3.54, "c": 7.658}, "sites": [["Y", "2g", 0, 0, 0.2255], ["Fe", "1c", 0.5, 0.5, 0], ["In", "1d", 0.5, 0.5, 0.5]], "relaxed_in": "r²SCAN", "starting_structure": "a guess, made by putting other elements into a structure that a learned potential had relaxed, and scaling its cell"}, "ground_state": {"method": "r²SCAN", "program": "our DFT code", "energy_above_hull_meV_per_atom": 168, "magnetic_order": "ferromagnetic"}, "run_times": {"this_property": ["Our DFT code, r²SCAN single point with Bader charges (4 atoms, 2,704 k-points, spin-polarised): 7.1 min on 4 vCPUs (AMD EPYC)."]}}